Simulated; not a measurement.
{"formula": "Ni5Zn2Sb", "space_group": "I4/mmm", "property": "plasma frequency and Fermi velocity", "method": {"name": "r²SCAN", "program": "The DFT code and BoltzTraP2 26.3.1", "known_error": "In our tests on 28 metals, its plasma frequencies missed the measured ones by 13% in the median and were mostly too high, most of all in the magnets Fe and FeSn, at 1.7 and 2.6 times the measured."}, "notes": ["BoltzTraP2 interpolated the bands from 525 irreducible k-points. The sums over the Fermi surface are at 300 K, without spin–orbit coupling. The plasma frequency is Drude's, unscreened. All electrons are taken to have one mean free path λ, which isn't calculated. Correlations that make electrons heavier are left out."], "structure": {"cell": {"a": 3.724, "c": 13.932}, "sites": [["Ni", "2a", 0, 0, 0], ["Ni", "8g", 0, 0.5, 0.1295], ["Zn", "4e", 0, 0, 0.2465], ["Sb", "2b", 0, 0, 0.5]], "relaxed_in": "r²SCAN", "starting_structure": "a calculated one from the Alexandria database"}, "values": {"plasma_frequency_eV": 4.57, "rms_fermi_velocity_1e5_m_per_s": 4.31, "resistivity_times_mean_free_path_1e-16_ohm_m2": 10.8, "lowest_plasma_frequency_eV": 4.3, "highest_plasma_frequency_eV": 5.07, "resistivity_times_mean_free_path_along_best_axis_1e-16_ohm_m2": 9.17, "resistivity_times_mean_free_path_along_worst_axis_1e-16_ohm_m2": 11.8}, "ground_state": {"method": "r²SCAN", "program": "dft", "energy_above_hull_meV_per_atom": 27, "magnetic_order": "none"}, "notes_on_the_results": {"notes": ["The plasma frequency is 4.30 eV in the ab plane and 5.07 along c, with a root mean square of 4.57. On their own k-mesh, these sums have 0.52 states per eV and atom at the Fermi level.", "The resistivity times λ is 11.8 × 10⁻¹⁶ Ω m² in the ab plane and 9.17 along c, with a harmonic mean of 10.8."]}, "run_times": {"this_property": ["r²SCAN single point with band energies, 2 runs (8 atoms, 512 k-points): 13 s (bands at 87 k-points) and 29 s (bands at 212 k-points) on 4 vCPUs (AMD EPYC).", "r²SCAN single point with band energies, 3 runs (8 atoms, 512 k-points): from 11 s (bands at 320 k-points) to 14 s (bands at 525 k-points) on 16 vCPUs (AMD EPYC), summing to 37 s.", "BoltzTraP2, band interpolation and Boltzmann transport, 3 runs (8 atoms, 7 bands): from 6 s (87 irreducible k-points) to 9 s (525 irreducible k-points) on 4 vCPUs (AMD EPYC), summing to 23 s.", "Together these used 14 vCPU-minutes."]}}